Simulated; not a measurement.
{"formula": "NaAuS2", "space_group": "P2_1/c", "property": "relaxed structure and formation energy", "method": {"name": "r²SCAN", "program": "our DFT code", "known_error": "On compounds other than oxides and halides in our tests, it missed measured formation enthalpies by 0.06 eV per atom and volumes by 1.6% on average. Its competing phases and elements may have used any of our builds. Put on one zero, their energies agreed within 0.13 meV per atom in nine of ten, but about one magnetic run in fifty ended in another state."}, "notes": ["A learned potential took the relaxation's first steps, and DFT finished it. No distortion of lower symmetry was looked for, except any that an order of spins or orbitals brings, so the crystal may be unstable against one.", "The values with spin–orbit coupling rest on a further run, with no atom moved. All the others leave it out. In our tests on six compounds, our DFT code and VASP differed by 0.01 eV per atom on average in the coupling's effect on the formation energy.", "The hull is built from a list of measured and predicted phases of these elements, in the same method. Most of those were relaxed by a learned potential and then loosely by DFT, which in a few left the potential's cell as it was.", "In our tests the cohesive energies of 22 transition metals missed by 0.4 eV per atom on average, and a compound carries its elements' errors in proportion.", "A label such as S1 counts that element's sites, in the structure's order.", "The formation energy is relative to bcc Na, fcc Au and orthorhombic S₈.", "Our list of phases has no other structure of this formula, so none was compared.", "The gap in r²SCAN is typically 20 to 30% too narrow, by our tests."], "values": {"formation_energy_eV_per_atom": -0.626, "energy_above_hull_meV_per_atom": 0, "cohesive_energy_eV_per_atom": 3.23, "band_gap_eV": 1.44, "gap_is_direct": false, "least_direct_gap_eV": 1.53, "density_g_per_cm3": 5.53, "volume_Å3_per_atom": 21.32, "magnetic_order": "none", "formation_energy_with_spin_orbit_eV_per_atom": -0.64, "band_gap_with_spin_orbit_eV": 1.45, "least_direct_gap_with_spin_orbit_eV": 1.52, "dimensions_of_bonding": 3, "is_polar": false, "nearest_neighbours_Å": {"Au–S": 2.35, "Na–S": 2.84}, "neighbours": {"Na": "6 S at 2.84 to 3.05 Å [NaS₆ octahedron, angles 70 to 102°]", "Au": "5 S (4 at 2.35 to 2.39 and 1 at 3.22 Å) [AuS₄ square, angles 82 to 95°; 1 more S at 3.62 Å]", "S1": "2 Au at 2.38 and 2.39 Å (105° apart) and 3 Na (1 at 2.87, 1 at 2.90 and 1 at 3.01 Å)", "S2": "3 Au (1 at 2.35, 1 at 2.36 and 1 at 3.22 Å, the nearest two 98° apart) and 3 Na (1 at 2.84, 1 at 2.86 and 1 at 3.05 Å)"}, "shortest_distances_of_other_pairs_Å": {"Au–Au": 3.56, "Na–Na": 3.71, "Na–Au": 3.76}, "lowest_mixture_of_other_formulas": [{"formula": "Na5AuS12", "space_group": "P2_1", "share_of_atoms": 0.409, "formation_energy_eV_per_atom": -0.62, "structure_is_by_analogy": true}, {"formula": "NaAuS", "space_group": "Ccce", "share_of_atoms": 0.409, "formation_energy_eV_per_atom": -0.79, "structure_is_from": "the Materials Project"}, {"formula": "AuS", "space_group": "C2/m", "share_of_atoms": 0.182, "formation_energy_eV_per_atom": -0.126, "structure_is_from": "our own calculations"}], "energy_above_that_mixture_meV_per_atom": -27}, "structure": {"cell": {"a": 6.633, "b": 8.151, "c": 6.493, "beta": 103.69}, "sites": [["Na", "4e", 0.2305, 0.1308, 0.0094], ["Au", "4e", 0.2844, 0.6309, 0.997], ["S", "4e", 0.0876, 0.675, 0.2574], ["S", "4e", 0.4808, 0.0733, 0.7133]], "relaxed_in": "r²SCAN", "before_relaxation": {"source": "a calculated one from the Alexandria database", "space_group": "P2_1/c", "cell": {"a": 6.714, "b": 8.276, "c": 6.554, "beta": 103.72}, "sites": [["Na", "4e", 0.2293, 0.1319, 0.0082], ["Au", "4e", 0.2864, 0.632, 0.9977], ["S", "4e", 0.0906, 0.6759, 0.2579], ["S", "4e", 0.4825, 0.0705, 0.7141]]}}, "notes_on_the_results": {"notes": ["Through its 6 S, Na shares edges with 4 Na and 5 Au, and corners with 4 Na (Na–S–Na 151 to 163°) and 5 Au. Through its 5 S, Au shares edges with 5 Na and 3 Au, and corners with 5 Na and 2 Au (Au–S–Au 175°).", "The relaxed crystal is itself among the listed phases, one built by analogy with a form of NaAuSe₂.", "No moments survive from a start with parallel spins.", "The band gap is indirect, from Γ to the zone-boundary point k = (0.5, 0, 0). The least direct gap lies at a point near k = (0.1, 0.17, −0.4). Here k is in the reciprocal axes of the conventional cell."]}, "run_times": {"relaxation_and_ground_state": ["The learned potential PET-MAD, first guess at the structure, which DFT may not use (16 atoms): 12 s on 4 vCPUs (AMD EPYC).", "Our DFT code, r²SCAN single point, 2 runs (16 atoms): 10 s (16 k-points) and 24 s (36 k-points, spin-polarised) on 4 vCPUs (Intel Xeon).", "Our DFT code, r²SCAN single point (16 atoms, 120 k-points): 9 s on 16 vCPUs (Intel Xeon).", "Our DFT code, r²SCAN relaxation (16 atoms, 36 k-points, 5 steps): 19 s on 16 vCPUs (Intel Xeon).", "Our DFT code, r²SCAN single point with band energies, 3 runs (16 atoms, 36 k-points): from 5 s (bands at 64 k-points) to 15 s (bands at 88 k-points) on 16 vCPUs, summing to 27 s.", "Our DFT code, r²SCAN+SOC single point with band energies (16 atoms, 16 k-points, bands at 15 k-points): 6 s on 16 vCPUs (AMD EPYC).", "Together these used 19 vCPU-minutes."]}}